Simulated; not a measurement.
{"formula": "BaGa2Si2O8", "space_group": "C2/c", "property": "point defect", "of": {"defect": "La on Ba's site"}, "method": {"name": "HSE06 supercell at one k-point, with the atoms held where r²SCAN left them after a search in PBEsol, and corrected for its size", "program": "VASP 6.6.1, with our DFT code for the band gap and the permittivities, and pydefect 0.10.1 for the correction", "known_error": "Twenty donors' levels were 0.13 eV from measured ones on average, but the eight deeper than 0.1 eV were 0.3 off and the worst 1.2."}, "notes": ["Charges from +1 to −1 were calculated, in a supercell of 104 atoms whose images lie 12.0 Å apart. There, at one mean-value k-point, away from Γ, VASP relaxed eleven defect structures with PBEsol, and then, with r²SCAN, the best at each charge that the defect held. A relaxation stops, often at its first step in the second functional, once it is predicted to gain under 4 meV more in the first or 8 meV in the second, and that gain is counted. One that runs out of steps may have up to 50 meV left. The size correction (after Kumagai and Oba) uses a static permittivity of 6.3 to 9.7 by axis.", "Where La has a partly filled d or f shell, its levels are less sure, since its structures and spins come from semilocal functionals, and a hybrid too can misplace such a shell.", "This La has its usual valence at a charge of +1, so at −1 the last electrons may be trapped on the host's atoms beside it. Only the nearest neighbours are listed, so longer bonds may be left out.", "The remaining notes are on the crystal's structure and ground state.", "A real form can lie above another if it is made at high pressure or temperature. DFT can also misrank two forms, as r²SCAN puts rutile above anatase, and hcp Co above bcc.", "The gap in r²SCAN is typically 20 to 30% too narrow, by our tests."], "caution": "Some of these results are doubtful; see the notes after them.", "structure": {"cell": {"a": 13.497, "b": 13.243, "c": 8.75, "beta": 100.86}, "sites": [["Ba", "8f", 0.1861, 0.2499, 0.2157], ["Ga", "8f", 0.0762, 0.1239, 0.534], ["Ga", "8f", 0.1301, 0.434, 0.886], ["Si", "8f", 0.0766, 0.3621, 0.5204], ["Si", "8f", 0.1444, 0.0706, 0.9046], ["O", "8f", 0.0447, 0.3676, 0.9917], ["O", "8f", 0.0604, 0.1172, 0.9967], ["O", "8f", 0.1072, 0.2496, 0.4689], ["O", "8f", 0.1159, 0.4308, 0.3894], ["O", "8f", 0.1353, 0.051, 0.3984], ["O", "8f", 0.1376, 0.3838, 0.6951], ["O", "8f", 0.1425, 0.1187, 0.7341], ["O", "8f", 0.2499, 0.1159, 0.0043]], "relaxed_in": "r²SCAN", "starting_structure": "a measured one from the Crystallography Open Database"}, "values": {"host_band_gap_eV": 6.0, "stable_charges": null, "transition_levels": [{"charges": "+1/-1", "above_valence_band_eV": null, "below_conduction_band_eV": null}]}, "ground_state": {"method": "r²SCAN", "program": "our DFT code", "energy_above_hull_meV_per_atom": 10, "magnetic_order": "none"}, "notes_on_the_results": {"notes": ["VASP then ran HSE06 on three of the defect's structures and on the perfect cell, with the atoms held. Those are the states that were stable in r²SCAN or might become so, with any other spin that lay lowest in PBEsol but that neither of the two could hold, and the hybrid hasn't tested any other charge. The valence-band top is the perfect cell's highest level, moved by r²SCAN's step from its k-point to the true top, and the gap of 6.0 eV is HSE06's by our DFT code.", "The study in r²SCAN has these doubts. At a charge of 0 the electron settles on La, whose empty 4f levels r²SCAN puts too low, so that charge's energy and levels aren't settled. The hybrid ran only on its structures, so a level beside a charge of 0 isn't settled here either.", "As the Fermi level rises through the gap, the defect's charge seems to go from +1 to −1. (+1/−1) isn't settled: at a charge of 0, the study in r²SCAN, with self-interaction taken out, traps its electron, and the hybrid binds it less than that study does, and by under 0.6 eV if at all, on a structure from that study. Whatever that state's energy, the charges +1 and −1 cross 5.16 eV above the valence-band top and 0.84 eV below the conduction-band bottom, so the donor level is at least that deep. The charge of −1 may not be stable at all, since the state at a charge of 0 may lie lower.", "Counting from the valence-band top, the study from r²SCAN's energies, in the same gap, has (+1/0) at 4.04 eV. That study's energy at a charge of 0 isn't plain r²SCAN's, whose self-interaction tends to spread a carrier. The trapped electron's energy is taken from its orbital, as calculated in the same structure without that carrier. Not all of that study's levels are settled.", "At a charge of +1, it has 8 O at 2.51 to 2.92 Å, where Ba had 8 O at 2.63 to 3.08 Å. At a charge of −1, it has 8 O at 2.31 to 3.25 Å, where Ba had 8 O at 2.63 to 3.08 Å, and lies 0.3 Å off the site, and 2 Ga atoms have moved 0.6 to 0.7 Å off their sites.", "With self-interaction taken out, the study in r²SCAN traps an electron 1.96 eV from the conduction-band bottom, at a charge of 0. Methods can differ by half an eV or more on such a carrier, even on one structure.", "These further numbers aren't settled. A state at a charge of 0 isn't counted, since a carrier is bound less than in r²SCAN with its self-interaction taken out. If it is counted, then by HSE06's own states, at +1, 0 and −1, (+1/0) lies 0.21 eV inside the conduction band.", "No starting structure put a second electron into the first one's distortion, so a state with two may lie lower than any here, which would deepen its level or add one.", "HSE06 often makes so wide a gap too narrow, by a few tenths of an eV or, in the widest, by over 2 eV, so levels may lie further from one edge or both than is given, and one just inside the true gap may be missed.", "The remaining notes are on the crystal's structure and ground state.", "The crystal lies 10 meV per atom above another structure of this formula, one built by analogy with a form of BaAl₂Si₂O₈, in space group P2_1/c."]}, "run_times": {"this_property": ["Our DFT code, r²SCAN single point (52 atoms, 18 k-points): 15 s on 16 vCPUs (AMD EPYC).", "Our DFT code, HSE06 single point (52 atoms, 8 k-points): 4.4 min on 32 vCPUs (AMD EPYC).", "Our DFT code, r²SCAN single point with band energies (52 atoms, 30 k-points, bands at 4 k-points): 23 s on 16 vCPUs (AMD EPYC).", "Our DFT code, r²SCAN DFPT Γ-point phonons, permittivity and Born charges with their ground state (52 atoms, 18 k-points, further k-points of its own for the field's response): 5.2 min on 16 vCPUs (Intel Xeon).", "pydefect, finite-size charge corrections, 20 runs: 2 to 4 s each on 4 vCPUs, summing to 55 s.", "Its runs, timed or not, include those on the perfect crystal, and the semilocal search for the defect's structures."]}}